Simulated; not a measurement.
{"formula": "Sr2Pt2Al3", "space_group": "C2/m", "property": "relaxed structure and formation energy", "method": {"name": "r²SCAN", "program": "our DFT code", "known_error": "On alloys and other crystals with few anions or none in our tests, it missed measured formation enthalpies by 0.05 eV per atom and volumes by 1.5% on average. Its competing phases and elements may have used any of our builds. Put on one zero, their energies agreed within 0.13 meV per atom in nine of ten, but about one magnetic run in fifty ended in another state."}, "notes": ["A learned potential took the relaxation's first steps, and DFT finished it. No distortion of lower symmetry was looked for, except any that an order of spins or orbitals brings, so the crystal may be unstable against one.", "The values with spin–orbit coupling rest on a further run, with no atom moved. All the others leave it out. In our tests on six compounds, our DFT code and VASP differed by 0.01 eV per atom on average in the coupling's effect on the formation energy.", "The hull is built from a list of measured and predicted phases of these elements, in the same method. Most of those were relaxed by a learned potential and then loosely by DFT, which in a few left the potential's cell as it was.", "In our tests the cohesive energies of 22 transition metals missed by 0.4 eV per atom on average, and a compound carries its elements' errors in proportion.", "The states at the Fermi level are averaged over about 0.1 eV.", "A label such as Al1 counts that element's sites, in the structure's order.", "The formation energy is relative to fcc Sr (ferromagnetic in r²SCAN, unlike the real metal; the moments lower that metal by about 8 meV per Sr atom), fcc Pt and fcc Al.", "Our list of phases has no other structure of this formula, so none was compared."], "structure": {"cell": {"a": 11.467, "b": 4.191, "c": 7.541, "beta": 120.81}, "sites": [["Sr", "4i", 0.3627, 0, 0.2344], ["Pt", "4i", 0.3727, 0, 0.7906], ["Al", "2a", 0, 0, 0], ["Al", "4i", 0.1588, 0, 0.4324]], "relaxed_in": "r²SCAN", "before_relaxation": {"source": "a calculated one from the Alexandria database", "space_group": "C2/m", "cell": {"a": 11.455, "b": 4.21, "c": 7.569, "beta": 120.41}, "sites": [["Sr", "4i", 0.3625, 0, 0.234], ["Pt", "4i", 0.3716, 0, 0.7895], ["Al", "2a", 0, 0, 0], ["Al", "4i", 0.1568, 0, 0.4327]]}}, "values": {"formation_energy_eV_per_atom": -0.894, "energy_above_hull_meV_per_atom": 19, "cohesive_energy_eV_per_atom": 4.57, "band_gap_eV": 0.0, "states_at_fermi_level_per_eV_per_atom": 0.38, "unenhanced_sommerfeld_coefficient_mJ_per_K2_per_mol_of_atoms": 0.9, "density_g_per_cm3": 6.9, "volume_Å3_per_atom": 22.23, "magnetic_order": "none", "formation_energy_with_spin_orbit_eV_per_atom": -0.883, "band_gap_with_spin_orbit_eV": 0.0, "states_at_fermi_level_with_spin_orbit_per_eV_per_atom": 0.38, "dimensions_of_bonding": 3, "is_polar": false, "nearest_neighbours_Å": {"Pt–Al": 2.56, "Sr–Pt": 3.13}, "neighbours": {"Sr": "4 Pt (1 at 3.13, 2 at 3.35 and 1 at 3.41 Å), 8 Al at 3.36 to 3.60 Å and 3 Sr (1 at 3.61 and 2 at 3.77 Å)", "Pt": "5 Al (1 at 2.56, 2 at 2.58 and 2 at 2.59 Å), 1 Pt at 3.01 Å and 4 Sr (1 at 3.13, 2 at 3.35 and 1 at 3.41 Å)", "Al1": "4 Pt at 2.58 Å, 2 Al at 2.80 Å and 6 Sr (4 at 3.58 and 2 at 3.59 Å) [icosahedron]", "Al2": "3 Pt (1 at 2.56 and 2 at 2.59 Å), 3 Al (2 at 2.76 and 1 at 2.80 Å) and 5 Sr (1 at 3.36, 2 at 3.38 and 2 at 3.60 Å)"}, "lowest_mixture_of_other_formulas": [{"formula": "SrPtAl2", "space_group": "Cmcm", "share_of_atoms": 0.571, "formation_energy_eV_per_atom": -0.888, "structure_is_by_analogy": true}, {"formula": "SrPtAl", "space_group": "P4/nmm", "share_of_atoms": 0.429, "formation_energy_eV_per_atom": -0.947, "structure_is_from": "Alexandria"}], "energy_above_that_mixture_meV_per_atom": 19}, "notes_on_the_results": {"notes": ["The relaxed crystal is itself among the listed phases, one from Alexandria.", "No moments survive from a start with parallel spins."]}, "run_times": {"relaxation_and_ground_state": ["The learned potential PET-MAD, first guess at the structure, which DFT may not use (7 atoms): 11 s on 4 vCPUs (AMD EPYC).", "Our DFT code, r²SCAN single point, 3 runs (7 atoms): from 7 s (200 k-points, spin-polarised, light settings) to 13 s (60 k-points, spin-polarised) on 4 vCPUs (AMD EPYC), summing to 30 s.", "Our DFT code, r²SCAN single point (7 atoms, 648 k-points): 8 s on 16 vCPUs (AMD EPYC).", "Our DFT code, r²SCAN relaxation, 2 runs (7 atoms): 9 s (240 k-points, 5 steps) and 14 s (648 k-points, 4 steps) on 16 vCPUs (AMD EPYC).", "Our DFT code, r²SCAN single point with band energies (7 atoms, 288 k-points, bands at 386 k-points): 8 s on 16 vCPUs (AMD EPYC).", "Our DFT code, r²SCAN single point with density of states (7 atoms, 135 k-points, 1,080-point k-mesh for the density of states): 11 s on 16 vCPUs (AMD EPYC).", "Our DFT code, r²SCAN+SOC single point with density of states (7 atoms, 135 k-points, 1,080-point k-mesh for the density of states): 25 s on 16 vCPUs (AMD EPYC).", "Together these used 23 vCPU-minutes."]}}